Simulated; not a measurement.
{"formula": "EuAg2InS4", "space_group": "I-42m", "property": "Bader charges", "method": {"name": "r²SCAN, with Bader's analysis of the density", "program": "our DFT code", "known_error": "In our tests on over 100 crystals, our DFT code's and VASP's mean charges of an element differed by 0.01 e in the median, and by about 0.3 e at most, in perchlorates, where our DFT code's match a calculation with all the electrons."}, "notes": ["A Bader charge is not an oxidation state: in a salt it's usually smaller, and in an alloy it also counts how the atoms share the space.", "Our own script averages the atoms' charges, and gives any maximum of the density on a bond between two like atoms of a non-metal or metalloid to those atoms.", "Electrons between the atoms, as in an electride, count as an atom's unless the density has a maximum there.", "The remaining notes are on the crystal's structure and ground state.", "r²SCAN puts Eu's filled 4f levels too high, which narrows the gap of a compound of divalent Eu or closes it, and its volume can be 5% too small.", "r²SCAN can choose the wrong magnetic order in a metal."], "caution": "The crystal's structure or ground state is in some doubt; see the notes after the results.", "values": {"mean_charges_e": {"Ag": 0.45, "Eu": 1.68, "In": 1.31, "S": -0.97}, "mean_basin_volumes_Å3": {"Ag": 20.7, "Eu": 20.0, "In": 16.9, "S": 25.5}}, "structure": {"cell": {"a": 6.987, "c": 7.38}, "sites": [["Ag", "4d", 0, 0.5, 0.25], ["Eu", "2a", 0, 0, 0], ["In", "2b", 0, 0, 0.5], ["S", "8i", 0.202, 0.202, 0.3004]], "relaxed_in": "r²SCAN", "starting_structure": "a calculated one from the Alexandria database"}, "ground_state": {"method": "r²SCAN", "program": "our DFT code", "energy_above_hull_meV_per_atom": 40, "magnetic_order": "ferromagnetic", "kind_of_order_is_decided_in_this_method": false}, "notes_on_the_results": {"notes": ["The remaining notes are on the crystal's structure and ground state.", "The magnetic order is undecided, since the lowest states are too close to rank with confidence."]}, "run_times": {"this_property": ["Our DFT code, r²SCAN single point with Bader charges (8 atoms, 8×8×8 k-mesh, spin-polarised): 2.8 min on 4 vCPUs (Intel Xeon)."]}}